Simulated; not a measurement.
{"formula": "Y10Ge3Sb3", "space_group": "P-62m", "property": "surface energy and work function", "of": {"face": "(0 0 0 1)", "terminations": ["half a plane of Y, with Y3Ge3 at 1.55 Å beneath it as cut", "half a plane of Y, with Y3Sb3 at 1.64 Å beneath it as cut"]}, "method": {"name": "r²SCAN on a slab", "program": "dft", "known_error": "In our r²SCAN tests, work functions were 0.2 eV too low on average and up to 0.7 (37 faces of 16 crystals), and five elements' mean surface energies within 21% of measurement; compounds' are untested."}, "notes": ["The surface stress is rough: in our test on one face of a metal, it went from 0.8 to 1.9 N/m with the mesh and the thickness.", "The cut leaves half of one plane on each side, and a face that ends in a whole plane can have very different values.", "The slab's two sides differ, so its energy and stress are their means, and any pair of numbers is in the order of the terminations.", "The slab is bare and stoichiometric. A learned potential (PET-OMat) chose its cut and starting positions, from which r²SCAN relaxed it, with its middle held. A reconstruction may have been missed, and no other thickness was tried.", "The values leave out spin–orbit coupling."], "structure": {"cell": {"a": 8.741, "c": 6.398}, "sites": [["Y", "3f", 0.2449, 0, 0], ["Y", "3g", 0.7561, 0, 0.5], ["Y", "4h", "1/3", "2/3", 0.243], ["Ge", "3f", 0.6124, 0, 0], ["Sb", "3g", 0.3929, 0, 0.5]], "relaxed_in": "r²SCAN", "starting_structure": "a calculated one from the Alexandria database", "slab": {"atoms": 32, "thickness_A": 12.8, "surface_cell": {"a": 8.74, "b": 8.74, "gamma": 120.0}}}, "values": {"mean_surface_energy_J_per_m2": 1.11, "work_function_eV": [2.47, 2.25], "mean_tensile_surface_stress_averaged_over_directions_N_per_m": 0.5, "outer_atoms_move_out_from_slab_middle_A": [{"Y": -0.12}, {"Y": -0.13}]}, "ground_state": {"method": "r²SCAN", "program": "dft", "energy_above_hull_meV_per_atom": 28, "magnetic_order": "none"}, "notes_on_the_results": {"notes": ["The cut breaks 21.2 Y–Y (3.11 to 3.85 Å), 9.1 Y–Ge (3.12 to 3.44 Å) and 9.1 Y–Sb (3.15 to 3.45 Å) bonds per nm², for the two new faces together.", "Another cut of this face gives 1.01 J/m², as the mean of its two sides."]}, "run_times": {"this_property": ["The learned potential PET-OMat, first guess at the structure, which DFT may not use (16 atoms): 8 s on 4 vCPUs (Intel Xeon).", "The learned potential PET-OMat, screening and relaxations of candidate slabs, 3 runs (at most 112 atoms): from 44 s (1 face) to 2.3 min (12 faces) on 16 vCPUs, summing to 4.0 min.", "r²SCAN relaxation in a fixed cell, 6 runs (cell with vacuum): from 29 s (32 atoms, 25 k-points, 5 steps) to 7.4 min (96 atoms, 10 k-points, 7 steps) on 16 vCPUs, summing to 19 min.", "r²SCAN single point, 10 runs: from 22 s (32 atoms, 49 k-points, cell with vacuum) to 8.8 min (48 atoms, 35 k-points, cell with vacuum) on 16 vCPUs, summing to 23 min.", "Together these used 12 vCPU-hours.", "These runs were for 6 cuts of its faces together."]}}